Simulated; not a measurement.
{"formula": "Sn3TeSe8", "space_group": "R-3m", "property": "electric field gradients and quadrupole couplings", "method": {"name": "r²SCAN+rVV10", "program": "dft", "known_error": "In our tests on 74 crystals, 83 quadrupole couplings of various elements lay typically 10% from the measured ones, and within 25% four times in five, though small ones can be far off."}, "notes": ["The gradients are for atoms at rest. Vzz is the tensor's principal value of largest size. A site's number counts its element's sites in the structure's order.", "Spin–orbit coupling is left out, which can move the gradients at and beside Sn and Te. In our tests it moved some heavy elements' by next to nothing, and Bi's in Bi₂Se₃ by over half."], "caution": "Some of these results are doubtful; see the notes after them.", "values": {"sites": {"Sn": {"Vzz_1e21_V_per_m2": -0.29, "asymmetry": 0.73}, "Te": {"Vzz_1e21_V_per_m2": 1.3, "asymmetry": 0.0}, "Se1": {"Vzz_1e21_V_per_m2": -10.9, "asymmetry": 0.0, "Vzz_axis": "along c"}, "Se2": {"Vzz_1e21_V_per_m2": -7.86, "asymmetry": 0.26}}}, "structure": {"cell": {"a": 7.705, "c": 18.905}, "sites": [["Sn", "9d", 0.5, 0, 0.5], ["Te", "3b", 0, 0, 0.5], ["Se", "6c", 0, 0, 0.2492], ["Se", "18h", 0.1618, 0.8382, 0.0815]], "relaxed_in": "r²SCAN+rVV10", "starting_structure": "a calculated one from the Alexandria database"}, "ground_state": {"method": "r²SCAN+rVV10", "program": "dft", "energy_above_hull_meV_per_atom": 14, "magnetic_order": "none"}, "notes_on_the_results": {"notes": ["By Löwdin's projections, Se1's p orbital along the axis of Vzz holds 1.59 electrons, and the two across it 1.42 each on average; Se2's p orbital along the axis of Vzz holds 1.55 electrons, and the two across it 1.44 each on average. These counts move charge from anions to cations, so they compare only between sites with like neighbours, and to about 0.03 electron. In our tests an imbalance of under 0.2 electron followed the gradient poorly.", "At Sn and Te, a coarser mesh of k-points may change the gradient by up to a quarter, or by 0.04 × 10²¹ V/m² where it is small.", "The remaining notes are on the crystal's structure and ground state.", "The crystal's relaxation began in space group C2/m with 12 atoms in the primitive cell, and ended within 0.03 Å of the higher symmetry of space group R-3m.", "The ground state's bands, in r²SCAN+rVV10, touch or overlap only slightly, and that functional can close a real gap."]}, "run_times": {"this_property": ["r²SCAN+rVV10 single point with electric field gradients, 2 runs (12 atoms): 18 s (300 k-points) and 19 s (576 k-points) on 16 vCPUs (AMD EPYC).", "r²SCAN+rVV10 single point (12 atoms, 300 k-points): 28 s on 16 vCPUs (AMD EPYC).", "Together these used 17 vCPU-minutes."]}}